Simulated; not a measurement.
{"material": "amorphous AlSmO₃ on 4H-SiC", "family": "amorphous insulators on GaN and silicon carbide", "design": {"channel": "4H-SiC", "host": "Al", "guest": "Sm", "share": 0.5, "nitrogen": 0}, "what": "one periodic stack of amorphous AlSmO₃ and 4H-SiC(0001), with two interfaces", "formula": "Al20Sm20C120H24O72Si120", "method": "Quenched from the melt with the learned potential PET-MAD, and partly relaxed in r²SCAN (our DFT code) with the channel's inner planes held. The barriers use this stack's line-up, HSE06 edges for the channel, and dielectric-dependent PBE0 edges for the vibrating glass. The channel is two mirrored halves, whose backs are capped with hydrogen and face each other across a gap.", "check_against_measurements": {"summary": "Barriers for holes were compared with 18 photoemission values from three groups, mostly of simple oxides on GaN. A change of insulator within one group's values was 0.63 eV off, against 1.03 eV for predicting no change, but among the metal oxides alone it was hardly better than predicting no change. Barriers for electrons failed the same check (1.6 eV off, no better than no change), and oxynitrides, the interface's own dipole and the other properties are unchecked.", "properties": {"barrier for holes": {"bar": "missed, with an error in a change of 0.63 eV, where 0.5 was allowed and predicting no change gives 1.03", "least_change_taken_as_resolved": "0.65 eV"}}, "failed": {"barrier for electrons": "an error in a change of 1.63 eV, against a bar of 0.50 and 1.60 for predicting no change"}}, "known_limit": "Against 12 measured cases on GaN and SiC, ten of this method's conduction edges were within about 0.8 eV, as often high as low. MgO's was about 3 eV too low, and that of an oxide of Al and Ti 1.5 eV too high. So a change in the barrier for electrons between insulators was no better than predicting none. Where our DFT code holds a lanthanide's 4f shell in the core, it uses pslibrary's PAW files with an added f projector. That projector was set by agreement with VASP, so a repeat in VASP isn't wholly independent.", "caveats": ["The learned potential treated Sm as Y. DFT has Sm with its 4f shell in the core, so the edges leave out any 4f levels.", "By our own rule, a cell is partly crystallised if its cations' strongest Bragg peak is over half a perfect crystal's. Glassy ones have 0.15 to 0.4 of it, and some lie between.", "The hybrid's gaps of these glasses can miss those of real films by about 2 eV either way. Silica's is 9.9 eV against a measured 8.9 (Afanas'ev and Stesmans, 2000), and MgO's barriers on GaN are 2.3 eV for holes and 0.1 for electrons, against a measured 1.2 and 2.8 (Supardan and colleagues, 2019)."], "against_photoemission": "This very pair wasn't compared. In the check's Al₂O₃ on 4H-SiC, the insulator's conduction edge over the channel's valence edge is 0.82 eV below one group's measured value, and the barrier for holes is 0.71 eV above one group's measured value. In the check's Al₂Hf₂O₇ on 4H-SiC, the insulator's conduction edge over the channel's valence edge is 0.24 eV below one group's measured value, and the barrier for holes is 1.01 eV above one group's measured value. This design may miss by another amount.", "quench_ps": 13.8, "partly_crystallised": false, "strongest_bragg_peak_of_the_cations": 0.217, "barriers_ev": {"electrons": 0.922, "holes": 2.169}, "r2scan_gap_at_one_k_point_ev": 2.33, "largest_force_left_ev_angstrom": 0.115, "structure_from_learned_potential": {"lattice_angstrom": [[9.228, 5.328, 0.0], [-9.228, 5.328, 0.0], [0.0, 0.0, 44.63]], "sites_fractional": [["Si", 0.0071, 0.5098, 0.6127], ["Si", 0.1692, 0.839, 0.6146], ["Si", 0.0097, 0.0068, 0.6146], ["Si", 0.1677, 0.3395, 0.613], ["Si", 0.3372, 0.6695, 0.6132], ["Si", 0.3374, 0.1755, 0.6157], ["Si", 0.5039, 0.5056, 0.6145], ["Si", 0.6717, 0.8388, 0.6159], ["Si", 0.5055, 0.004, 0.6145], ["Si", 0.6741, 0.3388, 0.6163], ["Si", 0.8362, 0.6683, 0.6147], ["Si", 0.8345, 0.1696, 0.6136], ["C", 0.1739, 0.6757, 0.5995], ["C", 0.3375, 0.0069, 0.6017], ["C", 0.1722, 0.1738, 0.5999], ["C", 0.3363, 0.5033, 0.5996], ["C", 0.5042, 0.8368, 0.6002], ["C", 0.5058, 0.3383, 0.6017], ["C", 0.6699, 0.6716, 0.601], ["C", 0.8394, 0.004, 0.601], ["C", 0.669, 0.1708, 0.6002], ["C", 0.8361, 0.5028, 0.5998], ["C", 0.0029, 0.8371, 0.6005], ["C", 0.0009, 0.3371, 0.5998], ["Si", 0.168, 0.6687, 0.5574], ["Si", 0.3341, 0.0014, 0.5583], ["Si", 0.1677, 0.1677, 0.5576], ["Si", 0.3339, 0.5004, 0.5574], ["Si", 0.5008, 0.8338, 0.5578], ["Si", 0.5011, 0.334, 0.5584], ["Si", 0.6671, 0.6677, 0.5582], ["Si", 0.8343, 0.0003, 0.5581], ["Si", 0.6668, 0.1676, 0.5578], ["Si", 0.8331, 0.5, 0.5578], ["Si", 0.0003, 0.8338, 0.5579], ["Si", 0.9997, 0.3335, 0.5575], ["C", 0.1667, 0.5, 0.5436], ["C", 0.3333, 0.8333, 0.5436], ["C", 0.1667, 1.0, 0.5436], ["C", 0.3333, 0.3333, 0.5436], ["C", 0.5, 0.6667, 0.5436], ["C", 0.5, 0.1667, 0.5436], ["C", 0.6667, 0.5, 0.5436], ["C", 0.8333, 0.8333, 0.5436], ["C", 0.6667, 1.0, 0.5436], ["C", 0.8333, 0.3333, 0.5436], ["C", 0.0, 0.6667, 0.5436], ["C", 0.0, 0.1667, 0.5436], ["Si", 0.1667, 0.5, 0.5012], ["Si", 0.3333, 0.8333, 0.5012], ["Si", 0.1667, 1.0, 0.5012], ["Si", 0.3333, 0.3333, 0.5012], ["Si", 0.5, 0.6667, 0.5012], ["Si", 0.5, 0.1667, 0.5012], ["Si", 0.6667, 0.5, 0.5012], ["Si", 0.8333, 0.8333, 0.5012], ["Si", 0.6667, 1.0, 0.5012], ["Si", 0.8333, 0.3333, 0.5012], ["Si", 0.0, 0.6667, 0.5012], ["Si", 0.0, 0.1667, 0.5012], ["C", 0.1667, 0.6667, 0.4871], ["C", 0.3333, 0.0, 0.4871], ["C", 0.1667, 0.1667, 0.4871], ["C", 0.3333, 0.5, 0.4871], ["C", 0.5, 0.8333, 0.4871], ["C", 0.5, 0.3333, 0.4871], ["C", 0.6667, 0.6667, 0.4871], ["C", 0.8333, 0.0, 0.4871], ["C", 0.6667, 0.1667, 0.4871], ["C", 0.8333, 0.5, 0.4871], ["C", 0.0, 0.8333, 0.4871], ["C", 0.0, 0.3333, 0.4871], ["Si", 0.1667, 0.6667, 0.4448], ["Si", 0.3333, 0.0, 0.4448], ["Si", 0.1667, 0.1667, 0.4448], ["Si", 0.3333, 0.5, 0.4448], ["Si", 0.5, 0.8333, 0.4448], ["Si", 0.5, 0.3333, 0.4448], ["Si", 0.6667, 0.6667, 0.4448], ["Si", 0.8333, 0.0, 0.4448], ["Si", 0.6667, 0.1667, 0.4448], ["Si", 0.8333, 0.5, 0.4448], ["Si", 0.0, 0.8333, 0.4448], ["Si", 0.0, 0.3333, 0.4448], ["C", 1.0, 0.5, 0.4308], ["C", 0.1667, 0.8333, 0.4308], ["C", 0.0, 0.0, 0.4308], ["C", 0.1667, 0.3333, 0.4308], ["C", 0.3333, 0.6667, 0.4308], ["C", 0.3333, 0.1667, 0.4308], ["C", 0.5, 0.5, 0.4308], ["C", 0.6667, 0.8333, 0.4308], ["C", 0.5, 1.0, 0.4308], ["C", 0.6667, 0.3333, 0.4308], ["C", 0.8333, 0.6667, 0.4308], ["C", 0.8333, 0.1667, 0.4308], ["Si", 1.0, 0.5, 0.3884], ["Si", 0.1667, 0.8333, 0.3884], ["Si", 0.0, 0.0, 0.3884], ["Si", 0.1667, 0.3333, 0.3884], ["Si", 0.3333, 0.6667, 0.3884], ["Si", 0.3333, 0.1667, 0.3884], ["Si", 0.5, 0.5, 0.3884], ["Si", 0.6667, 0.8333, 0.3884], ["Si", 0.5, 1.0, 0.3884], ["Si", 0.6667, 0.3333, 0.3884], ["Si", 0.8333, 0.6667, 0.3884], ["Si", 0.8333, 0.1667, 0.3884], ["C", 0.1667, 0.6667, 0.3742], ["C", 0.3333, 0.0, 0.3742], ["C", 0.1667, 0.1667, 0.3742], ["C", 0.3333, 0.5, 0.3742], ["C", 0.5, 0.8333, 0.3742], ["C", 0.5, 0.3333, 0.3742], ["C", 0.6667, 0.6667, 0.3742], ["C", 0.8333, 0.0, 0.3742], ["C", 0.6667, 0.1667, 0.3742], ["C", 0.8333, 0.5, 0.3742], ["C", 0.0, 0.8333, 0.3742], ["C", 0.0, 0.3333, 0.3742], ["H", 0.1667, 0.6667, 0.3503], ["H", 0.3333, 0.0, 0.3503], ["H", 0.1667, 0.1667, 0.3503], ["H", 0.3333, 0.5, 0.3503], ["H", 0.5, 0.8333, 0.3503], ["H", 0.5, 0.3333, 0.3503], ["H", 0.6667, 0.6667, 0.3503], ["H", 0.8333, 0.0, 0.3503], ["H", 0.6667, 0.1667, 0.3503], ["H", 0.8333, 0.5, 0.3503], ["H", 0.0, 0.8333, 0.3503], ["H", 0.0, 0.3333, 0.3503], ["Si", 0.0044, 0.5029, 0.0004], ["Si", 0.1637, 0.8316, 0.9991], ["Si", 0.9967, 0.9976, 0.002], ["Si", 0.1639, 0.3312, 0.0013], ["Si", 0.3336, 0.6706, 0.9997], ["Si", 0.3279, 0.1625, 0.9981], ["Si", 0.4952, 0.5007, 0.9987], ["Si", 0.6649, 0.8332, 0.0025], ["Si", 0.4996, 0.002, 0.9997], ["Si", 0.6684, 0.3355, 0.9995], ["Si", 0.8299, 0.6662, 0.9993], ["Si", 0.8314, 0.1688, 0.9996], ["C", 0.1671, 0.6685, 0.0143], ["C", 0.3317, 0.0003, 0.0132], ["C", 0.165, 0.1645, 0.0141], ["C", 0.3303, 0.4999, 0.0139], ["C", 0.4997, 0.836, 0.0144], ["C", 0.4973, 0.3319, 0.0117], ["C", 0.6631, 0.6641, 0.0143], ["C", 0.8328, 0.0029, 0.0145], ["C", 0.6663, 0.1687, 0.0139], ["C", 0.8341, 0.5019, 0.0134], ["C", 0.9966, 0.8315, 0.0141], ["C", 0.9984, 0.3325, 0.0143], ["Si", 0.1668, 0.6671, 0.0564], ["Si", 0.3331, 0.0003, 0.056], ["Si", 0.1668, 0.1661, 0.0567], ["Si", 0.333, 0.5003, 0.0563], ["Si", 0.4995, 0.8337, 0.0566], ["Si", 0.4994, 0.3327, 0.0556], ["Si", 0.6658, 0.6656, 0.0565], ["Si", 0.8334, 0.0011, 0.0569], ["Si", 0.6667, 0.1672, 0.0564], ["Si", 0.8336, 0.5006, 0.0562], ["Si", 0.9994, 0.8326, 0.0565], ["Si", 0.9996, 0.3332, 0.0566], ["C", 0.1667, 0.5, 0.0704], ["C", 0.3333, 0.8333, 0.0704], ["C", 0.1667, 1.0, 0.0704], ["C", 0.3333, 0.3333, 0.0704], ["C", 0.5, 0.6667, 0.0704], ["C", 0.5, 0.1667, 0.0704], ["C", 0.6667, 0.5, 0.0704], ["C", 0.8333, 0.8333, 0.0704], ["C", 0.6667, 1.0, 0.0704], ["C", 0.8333, 0.3333, 0.0704], ["C", 0.0, 0.6667, 0.0704], ["C", 0.0, 0.1667, 0.0704], ["Si", 0.1667, 0.5, 0.1128], ["Si", 0.3333, 0.8333, 0.1128], ["Si", 0.1667, 1.0, 0.1128], ["Si", 0.3333, 0.3333, 0.1128], ["Si", 0.5, 0.6667, 0.1128], ["Si", 0.5, 0.1667, 0.1128], ["Si", 0.6667, 0.5, 0.1128], ["Si", 0.8333, 0.8333, 0.1128], ["Si", 0.6667, 1.0, 0.1128], ["Si", 0.8333, 0.3333, 0.1128], ["Si", 0.0, 0.6667, 0.1128], ["Si", 0.0, 0.1667, 0.1128], ["C", 0.1667, 0.6667, 0.127], ["C", 0.3333, 0.0, 0.127], ["C", 0.1667, 0.1667, 0.127], ["C", 0.3333, 0.5, 0.127], ["C", 0.5, 0.8333, 0.127], ["C", 0.5, 0.3333, 0.127], ["C", 0.6667, 0.6667, 0.127], ["C", 0.8333, 0.0, 0.127], ["C", 0.6667, 0.1667, 0.127], ["C", 0.8333, 0.5, 0.127], ["C", 0.0, 0.8333, 0.127], ["C", 0.0, 0.3333, 0.127], ["Si", 0.1667, 0.6667, 0.1693], ["Si", 0.3333, 0.0, 0.1693], ["Si", 0.1667, 0.1667, 0.1693], ["Si", 0.3333, 0.5, 0.1693], ["Si", 0.5, 0.8333, 0.1693], ["Si", 0.5, 0.3333, 0.1693], ["Si", 0.6667, 0.6667, 0.1693], ["Si", 0.8333, 0.0, 0.1693], ["Si", 0.6667, 0.1667, 0.1693], ["Si", 0.8333, 0.5, 0.1693], ["Si", 0.0, 0.8333, 0.1693], ["Si", 0.0, 0.3333, 0.1693], ["C", 1.0, 0.5, 0.1832], ["C", 0.1667, 0.8333, 0.1832], ["C", 0.0, 0.0, 0.1832], ["C", 0.1667, 0.3333, 0.1832], ["C", 0.3333, 0.6667, 0.1832], ["C", 0.3333, 0.1667, 0.1832], ["C", 0.5, 0.5, 0.1832], ["C", 0.6667, 0.8333, 0.1832], ["C", 0.5, 1.0, 0.1832], ["C", 0.6667, 0.3333, 0.1832], ["C", 0.8333, 0.6667, 0.1832], ["C", 0.8333, 0.1667, 0.1832], ["Si", 1.0, 0.5, 0.2257], ["Si", 0.1667, 0.8333, 0.2257], ["Si", 0.0, 0.0, 0.2257], ["Si", 0.1667, 0.3333, 0.2257], ["Si", 0.3333, 0.6667, 0.2257], ["Si", 0.3333, 0.1667, 0.2257], ["Si", 0.5, 0.5, 0.2257], ["Si", 0.6667, 0.8333, 0.2257], ["Si", 0.5, 1.0, 0.2257], ["Si", 0.6667, 0.3333, 0.2257], ["Si", 0.8333, 0.6667, 0.2257], ["Si", 0.8333, 0.1667, 0.2257], ["C", 0.1667, 0.6667, 0.2398], ["C", 0.3333, 0.0, 0.2398], ["C", 0.1667, 0.1667, 0.2398], ["C", 0.3333, 0.5, 0.2398], ["C", 0.5, 0.8333, 0.2398], ["C", 0.5, 0.3333, 0.2398], ["C", 0.6667, 0.6667, 0.2398], ["C", 0.8333, 0.0, 0.2398], ["C", 0.6667, 0.1667, 0.2398], ["C", 0.8333, 0.5, 0.2398], ["C", 0.0, 0.8333, 0.2398], ["C", 0.0, 0.3333, 0.2398], ["H", 0.1667, 0.6667, 0.2638], ["H", 0.3333, 0.0, 0.2638], ["H", 0.1667, 0.1667, 0.2638], ["H", 0.3333, 0.5, 0.2638], ["H", 0.5, 0.8333, 0.2638], ["H", 0.5, 0.3333, 0.2638], ["H", 0.6667, 0.6667, 0.2638], ["H", 0.8333, 0.0, 0.2638], ["H", 0.6667, 0.1667, 0.2638], ["H", 0.8333, 0.5, 0.2638], ["H", 0.0, 0.8333, 0.2638], ["H", 0.0, 0.3333, 0.2638], ["O", 0.1594, 0.3117, 0.9641], ["O", 0.025, 0.6524, 0.8713], ["Sm", 0.8093, 0.2418, 0.8162], ["Al", 0.1184, 0.9407, 0.6796], ["O", 0.4729, 0.2499, 0.7349], ["O", 0.7443, 0.6098, 0.8297], ["Sm", 0.5716, 0.1001, 0.751], ["Sm", 0.9207, 0.4795, 0.7506], ["Sm", 0.3338, 0.4946, 0.8599], ["Al", 0.3728, 0.5373, 0.6729], ["Al", 0.0829, 0.8351, 0.8636], ["O", 0.9662, 0.3287, 0.8572], ["Sm", 0.5256, 0.3698, 0.7829], ["O", 0.758, 0.2586, 0.7207], ["O", 0.8435, 0.0572, 0.7011], ["O", 0.685, 0.8431, 0.9661], ["O", 0.7171, 0.0864, 0.8865], ["O", 0.8599, 0.3784, 0.9086], ["O", 0.1072, 0.1677, 0.9092], ["O", 0.7139, 0.3212, 0.8512], ["O", 0.9934, 0.5545, 0.7997], ["Al", 0.8513, 0.3514, 0.9474], ["O", 0.9876, 0.1636, 0.8092], ["O", 0.3263, 0.7722, 0.8133], ["Al", 0.8511, 0.643, 0.688], ["Al", 0.1796, 0.6029, 0.7984], ["Al", 0.1753, 0.2882, 0.8092], ["O", 0.4869, 0.3686, 0.8342], ["O", 0.3197, 0.3756, 0.6961], ["O", 0.7979, 0.5976, 0.7615], ["O", 0.2293, 0.4759, 0.8135], ["O", 0.3311, 0.1901, 0.6536], ["O", 0.3012, 0.151, 0.9603], ["Al", 0.3079, 0.9314, 0.8108], ["Sm", 0.5749, 0.4209, 0.9263], ["Al", 0.6903, 0.0061, 0.6719], ["O", 0.4945, 0.5056, 0.6515], ["O", 0.3374, 0.6579, 0.6505], ["O", 0.1685, 0.3458, 0.6504], ["Sm", 0.2726, 0.4602, 0.7408], ["Sm", 0.5051, 0.9205, 0.8597], ["Al", 0.0164, 0.4874, 0.8798], ["O", 0.8251, 0.1801, 0.9618], ["O", 0.6745, 0.8549, 0.6524], ["O", 0.5196, 0.5643, 0.762], ["O", 0.9556, 0.901, 0.8611], ["O", 0.8202, 0.1646, 0.6507], ["O", 0.8361, 0.6617, 0.6504], ["Sm", 0.2395, 0.0864, 0.7436], ["Sm", 0.9161, 0.7277, 0.8013], ["O", 0.517, 0.8627, 0.7593], ["O", 0.995, 0.0029, 0.7536], ["Sm", 0.5657, 0.788, 0.7995], ["O", 0.9524, 0.8244, 0.6994], ["O", 0.6905, 0.3471, 0.9622], ["O", 0.4128, 0.0444, 0.8404], ["O", 0.0475, 0.0271, 0.651], ["Sm", 0.2886, 0.5027, 0.9339], ["Sm", 0.9062, 0.3695, 0.6792], ["O", 0.7942, 0.8528, 0.797], ["Al", 0.8721, 0.1856, 0.7287], ["O", 0.6753, 0.5522, 0.705], ["O", 0.1914, 0.523, 0.8922], ["O", 0.0051, 0.489, 0.9639], ["Sm", 0.9864, 0.1308, 0.8695], ["Sm", 0.7351, 0.743, 0.8695], ["Al", 0.9118, 0.9483, 0.7166], ["O", 0.8223, 0.6784, 0.9623], ["O", 0.4078, 0.6545, 0.7066], ["O", 0.9374, 0.5584, 0.7051], ["Sm", 0.3546, 0.1771, 0.8673], ["Sm", 0.6474, 0.9695, 0.9308], ["O", 0.025, 0.5259, 0.6482], ["O", 0.5056, 0.0076, 0.9632], ["O", 0.4473, 0.8673, 0.907], ["O", 0.3978, 0.4256, 0.9015], ["Al", 0.8296, 0.8336, 0.9476], ["O", 0.269, 0.2824, 0.7765], ["O", 0.1604, 0.8314, 0.9632], ["O", 0.1725, 0.8488, 0.6519], ["O", 0.6597, 0.0058, 0.8217], ["O", 0.2178, 0.9598, 0.8886], ["O", 0.3397, 0.6766, 0.9638], ["O", 0.1788, 0.5785, 0.7595], ["O", 0.0364, 0.3441, 0.7231], ["Al", 0.556, 0.8087, 0.7255], ["O", 0.2562, 0.9497, 0.7061], ["O", 0.354, 0.0265, 0.7769], ["O", 0.7758, 0.8602, 0.9128], ["O", 0.8088, 0.1166, 0.7646], ["Al", 0.7092, 0.248, 0.8865], ["O", 0.5369, 0.216, 0.9019], ["Sm", 0.3421, 0.8337, 0.6817], ["Al", 0.8929, 0.0264, 0.7821], ["Al", 0.1415, 0.1525, 0.9458], ["O", 0.2059, 0.2496, 0.8468], ["O", 0.7219, 0.8081, 0.7292], ["Al", 0.1878, 0.2165, 0.6718], ["O", 0.5641, 0.951, 0.7036], ["O", 0.9903, 0.9942, 0.9635], ["O", 0.6863, 0.2927, 0.7823], ["O", 0.4849, 0.4995, 0.9621], ["O", 0.5264, 0.7169, 0.851], ["O", 0.6818, 0.3408, 0.6536], ["O", 0.5167, 0.9976, 0.6514], ["Al", 0.6812, 0.6321, 0.7399], ["Al", 0.6628, 0.4523, 0.8502], ["O", 0.6873, 0.5332, 0.8863], ["Sm", 0.3197, 0.9452, 0.9303], ["Sm", 0.5218, 0.3405, 0.6871], ["O", 0.1301, 0.8682, 0.8238], ["O", 0.1195, 0.0941, 0.7022]]}, "structure_after_r2scan": {"lattice_angstrom": [[9.228, 5.328, 0.0], [-9.228, 5.328, 0.0], [0.0, 0.0, 44.63]], "sites_fractional": [["Si", 0.005, 0.5061, 0.6126], ["Si", 0.1654, 0.8324, 0.6136], ["Si", 0.0051, 0.9995, 0.6137], ["Si", 0.1645, 0.3328, 0.6127], ["Si", 0.3344, 0.6608, 0.6124], ["Si", 0.3337, 0.1678, 0.6147], ["Si", 0.5013, 0.4979, 0.6142], ["Si", 0.6675, 0.8305, 0.6149], ["Si", 0.5014, 0.9965, 0.6144], ["Si", 0.6725, 0.3325, 0.6155], ["Si", 0.8322, 0.6618, 0.6141], ["Si", 0.8287, 0.1598, 0.6129], ["C", 0.1721, 0.67, 0.5991], ["C", 0.3346, 0.0006, 0.6012], ["C", 0.1686, 0.168, 0.5995], ["C", 0.3334, 0.4955, 0.599], ["C", 0.5006, 0.8305, 0.5999], ["C", 0.5034, 0.3319, 0.6013], ["C", 0.6665, 0.6647, 0.6005], ["C", 0.8358, 0.997, 0.6002], ["C", 0.6651, 0.164, 0.5998], ["C", 0.8344, 0.4981, 0.5994], ["C", 0.9991, 0.8307, 0.5999], ["C", 0.9973, 0.3313, 0.6002], ["Si", 0.1678, 0.6679, 0.5573], ["Si", 0.3339, 0.0004, 0.5582], ["Si", 0.1672, 0.1671, 0.5575], ["Si", 0.3335, 0.4991, 0.5572], ["Si", 0.5001, 0.8328, 0.5578], ["Si", 0.5009, 0.333, 0.5583], ["Si", 0.6664, 0.6664, 0.558], ["Si", 0.8338, 0.999, 0.5578], ["Si", 0.666, 0.1664, 0.5577], ["Si", 0.8329, 0.4992, 0.5577], ["Si", 0.9994, 0.8326, 0.5577], ["Si", 0.999, 0.3326, 0.5577], ["C", 0.1667, 0.5, 0.5436], ["C", 0.3333, 0.8333, 0.5436], ["C", 0.1667, 1.0, 0.5436], ["C", 0.3333, 0.3333, 0.5436], ["C", 0.5, 0.6667, 0.5436], ["C", 0.5, 0.1667, 0.5436], ["C", 0.6667, 0.5, 0.5436], ["C", 0.8333, 0.8333, 0.5436], ["C", 0.6667, 1.0, 0.5436], ["C", 0.8333, 0.3333, 0.5436], ["C", 0.0, 0.6667, 0.5436], ["C", 0.0, 0.1667, 0.5436], ["Si", 0.1667, 0.5, 0.5012], ["Si", 0.3333, 0.8333, 0.5012], ["Si", 0.1667, 1.0, 0.5012], ["Si", 0.3333, 0.3333, 0.5012], ["Si", 0.5, 0.6667, 0.5012], ["Si", 0.5, 0.1667, 0.5012], ["Si", 0.6667, 0.5, 0.5012], ["Si", 0.8333, 0.8333, 0.5012], ["Si", 0.6667, 1.0, 0.5012], ["Si", 0.8333, 0.3333, 0.5012], ["Si", 0.0, 0.6667, 0.5012], ["Si", 0.0, 0.1667, 0.5012], ["C", 0.1667, 0.6667, 0.4871], ["C", 0.3333, 0.0, 0.4871], ["C", 0.1667, 0.1667, 0.4871], ["C", 0.3333, 0.5, 0.4871], ["C", 0.5, 0.8333, 0.4871], ["C", 0.5, 0.3333, 0.4871], ["C", 0.6667, 0.6667, 0.4871], ["C", 0.8333, 0.0, 0.4871], ["C", 0.6667, 0.1667, 0.4871], ["C", 0.8333, 0.5, 0.4871], ["C", 0.0, 0.8333, 0.4871], ["C", 0.0, 0.3333, 0.4871], ["Si", 0.1667, 0.6667, 0.4448], ["Si", 0.3333, 0.0, 0.4448], ["Si", 0.1667, 0.1667, 0.4448], ["Si", 0.3333, 0.5, 0.4448], ["Si", 0.5, 0.8333, 0.4448], ["Si", 0.5, 0.3333, 0.4448], ["Si", 0.6667, 0.6667, 0.4448], ["Si", 0.8333, 0.0, 0.4448], ["Si", 0.6667, 0.1667, 0.4448], ["Si", 0.8333, 0.5, 0.4448], ["Si", 0.0, 0.8333, 0.4448], ["Si", 0.0, 0.3333, 0.4448], ["C", 1.0, 0.5, 0.4308], ["C", 0.1667, 0.8333, 0.4308], ["C", 0.0, 0.0, 0.4308], ["C", 0.1667, 0.3333, 0.4308], ["C", 0.3333, 0.6667, 0.4308], ["C", 0.3333, 0.1667, 0.4308], ["C", 0.5, 0.5, 0.4308], ["C", 0.6667, 0.8333, 0.4308], ["C", 0.5, 1.0, 0.4308], ["C", 0.6667, 0.3333, 0.4308], ["C", 0.8333, 0.6667, 0.4308], ["C", 0.8333, 0.1667, 0.4308], ["Si", 1.0, 0.5, 0.3884], ["Si", 0.1667, 0.8333, 0.3884], ["Si", 0.0, 0.0, 0.3884], ["Si", 0.1667, 0.3333, 0.3884], ["Si", 0.3333, 0.6667, 0.3884], ["Si", 0.3333, 0.1667, 0.3884], ["Si", 0.5, 0.5, 0.3884], ["Si", 0.6667, 0.8333, 0.3884], ["Si", 0.5, 1.0, 0.3884], ["Si", 0.6667, 0.3333, 0.3884], ["Si", 0.8333, 0.6667, 0.3884], ["Si", 0.8333, 0.1667, 0.3884], ["C", 0.1667, 0.6667, 0.3742], ["C", 0.3333, 0.0, 0.3742], ["C", 0.1667, 0.1667, 0.3742], ["C", 0.3333, 0.5, 0.3742], ["C", 0.5, 0.8333, 0.3742], ["C", 0.5, 0.3333, 0.3742], ["C", 0.6667, 0.6667, 0.3742], ["C", 0.8333, 0.0, 0.3742], ["C", 0.6667, 0.1667, 0.3742], ["C", 0.8333, 0.5, 0.3742], ["C", 0.0, 0.8333, 0.3742], ["C", 0.0, 0.3333, 0.3742], ["H", 0.1667, 0.6667, 0.3503], ["H", 0.3333, 0.0, 0.3503], ["H", 0.1667, 0.1667, 0.3503], ["H", 0.3333, 0.5, 0.3503], ["H", 0.5, 0.8333, 0.3503], ["H", 0.5, 0.3333, 0.3503], ["H", 0.6667, 0.6667, 0.3503], ["H", 0.8333, 0.0, 0.3503], ["H", 0.6667, 0.1667, 0.3503], ["H", 0.8333, 0.5, 0.3503], ["H", 0.0, 0.8333, 0.3503], ["H", 0.0, 0.3333, 0.3503], ["Si", 0.0031, 0.5029, 0.0002], ["Si", 0.1603, 0.8326, 0.0003], ["Si", 0.9979, 0.9995, 0.0022], ["Si", 0.1639, 0.3318, 0.9999], ["Si", 0.3314, 0.6756, 0.0008], ["Si", 0.3298, 0.1647, 0.9985], ["Si", 0.4976, 0.5029, 0.9988], ["Si", 0.6672, 0.8322, 0.0026], ["Si", 0.4995, 0.0022, 0.9997], ["Si", 0.6693, 0.3357, 0.0001], ["Si", 0.832, 0.6671, 0.9999], ["Si", 0.8318, 0.1685, 0.0004], ["C", 0.164, 0.6687, 0.015], ["C", 0.3317, 0.0008, 0.0133], ["C", 0.1662, 0.1668, 0.0139], ["C", 0.3302, 0.5023, 0.0128], ["C", 0.5019, 0.8369, 0.0145], ["C", 0.4985, 0.3334, 0.012], ["C", 0.6643, 0.6641, 0.0147], ["C", 0.8332, 0.0031, 0.0147], ["C", 0.6658, 0.1683, 0.0142], ["C", 0.8345, 0.5021, 0.0138], ["C", 0.996, 0.8336, 0.0151], ["C", 0.9997, 0.3334, 0.0141], ["Si", 0.1657, 0.6667, 0.0567], ["Si", 0.3332, 0.0004, 0.056], ["Si", 0.1668, 0.1665, 0.0565], ["Si", 0.3326, 0.5004, 0.0559], ["Si", 0.5002, 0.834, 0.0566], ["Si", 0.4997, 0.333, 0.0556], ["Si", 0.6659, 0.6655, 0.0566], ["Si", 0.8334, 0.001, 0.0569], ["Si", 0.6664, 0.1668, 0.0564], ["Si", 0.8337, 0.5007, 0.0563], ["Si", 0.9991, 0.8329, 0.0568], ["Si", 0.0001, 0.3333, 0.0564], ["C", 0.1667, 0.5, 0.0704], ["C", 0.3333, 0.8333, 0.0704], ["C", 0.1667, 1.0, 0.0704], ["C", 0.3333, 0.3333, 0.0704], ["C", 0.5, 0.6667, 0.0704], ["C", 0.5, 0.1667, 0.0704], ["C", 0.6667, 0.5, 0.0704], ["C", 0.8333, 0.8333, 0.0704], ["C", 0.6667, 1.0, 0.0704], ["C", 0.8333, 0.3333, 0.0704], ["C", 0.0, 0.6667, 0.0704], ["C", 0.0, 0.1667, 0.0704], ["Si", 0.1667, 0.5, 0.1128], ["Si", 0.3333, 0.8333, 0.1128], ["Si", 0.1667, 1.0, 0.1128], ["Si", 0.3333, 0.3333, 0.1128], ["Si", 0.5, 0.6667, 0.1128], ["Si", 0.5, 0.1667, 0.1128], ["Si", 0.6667, 0.5, 0.1128], ["Si", 0.8333, 0.8333, 0.1128], ["Si", 0.6667, 1.0, 0.1128], ["Si", 0.8333, 0.3333, 0.1128], ["Si", 0.0, 0.6667, 0.1128], ["Si", 0.0, 0.1667, 0.1128], ["C", 0.1667, 0.6667, 0.127], ["C", 0.3333, 0.0, 0.127], ["C", 0.1667, 0.1667, 0.127], ["C", 0.3333, 0.5, 0.127], ["C", 0.5, 0.8333, 0.127], ["C", 0.5, 0.3333, 0.127], ["C", 0.6667, 0.6667, 0.127], ["C", 0.8333, 0.0, 0.127], ["C", 0.6667, 0.1667, 0.127], ["C", 0.8333, 0.5, 0.127], ["C", 0.0, 0.8333, 0.127], ["C", 0.0, 0.3333, 0.127], ["Si", 0.1667, 0.6667, 0.1693], ["Si", 0.3333, 0.0, 0.1693], ["Si", 0.1667, 0.1667, 0.1693], ["Si", 0.3333, 0.5, 0.1693], ["Si", 0.5, 0.8333, 0.1693], ["Si", 0.5, 0.3333, 0.1693], ["Si", 0.6667, 0.6667, 0.1693], ["Si", 0.8333, 0.0, 0.1693], ["Si", 0.6667, 0.1667, 0.1693], ["Si", 0.8333, 0.5, 0.1693], ["Si", 0.0, 0.8333, 0.1693], ["Si", 0.0, 0.3333, 0.1693], ["C", 1.0, 0.5, 0.1832], ["C", 0.1667, 0.8333, 0.1832], ["C", 0.0, 0.0, 0.1832], ["C", 0.1667, 0.3333, 0.1832], ["C", 0.3333, 0.6667, 0.1832], ["C", 0.3333, 0.1667, 0.1832], ["C", 0.5, 0.5, 0.1832], ["C", 0.6667, 0.8333, 0.1832], ["C", 0.5, 1.0, 0.1832], ["C", 0.6667, 0.3333, 0.1832], ["C", 0.8333, 0.6667, 0.1832], ["C", 0.8333, 0.1667, 0.1832], ["Si", 1.0, 0.5, 0.2257], ["Si", 0.1667, 0.8333, 0.2257], ["Si", 0.0, 0.0, 0.2257], ["Si", 0.1667, 0.3333, 0.2257], ["Si", 0.3333, 0.6667, 0.2257], ["Si", 0.3333, 0.1667, 0.2257], ["Si", 0.5, 0.5, 0.2257], ["Si", 0.6667, 0.8333, 0.2257], ["Si", 0.5, 1.0, 0.2257], ["Si", 0.6667, 0.3333, 0.2257], ["Si", 0.8333, 0.6667, 0.2257], ["Si", 0.8333, 0.1667, 0.2257], ["C", 0.1667, 0.6667, 0.2398], ["C", 0.3333, 0.0, 0.2398], ["C", 0.1667, 0.1667, 0.2398], ["C", 0.3333, 0.5, 0.2398], ["C", 0.5, 0.8333, 0.2398], ["C", 0.5, 0.3333, 0.2398], ["C", 0.6667, 0.6667, 0.2398], ["C", 0.8333, 0.0, 0.2398], ["C", 0.6667, 0.1667, 0.2398], ["C", 0.8333, 0.5, 0.2398], ["C", 0.0, 0.8333, 0.2398], ["C", 0.0, 0.3333, 0.2398], ["H", 0.1667, 0.6667, 0.2638], ["H", 0.3333, 0.0, 0.2638], ["H", 0.1667, 0.1667, 0.2638], ["H", 0.3333, 0.5, 0.2638], ["H", 0.5, 0.8333, 0.2638], ["H", 0.5, 0.3333, 0.2638], ["H", 0.6667, 0.6667, 0.2638], ["H", 0.8333, 0.0, 0.2638], ["H", 0.6667, 0.1667, 0.2638], ["H", 0.8333, 0.5, 0.2638], ["H", 0.0, 0.8333, 0.2638], ["H", 0.0, 0.3333, 0.2638], ["O", 0.1613, 0.313, 0.9624], ["O", 0.973, 0.5951, 0.8674], ["Sm", 0.8021, 0.2071, 0.8158], ["Al", 0.108, 0.9242, 0.6783], ["O", 0.4587, 0.2168, 0.7365], ["O", 0.6874, 0.5563, 0.8308], ["Sm", 0.5494, 0.0571, 0.7509], ["Sm", 0.8986, 0.4425, 0.7499], ["Sm", 0.2671, 0.4425, 0.8609], ["Al", 0.3599, 0.5108, 0.6717], ["Al", 0.0516, 0.7813, 0.8643], ["O", 0.9829, 0.3057, 0.8586], ["Sm", 0.5173, 0.3404, 0.7834], ["O", 0.7422, 0.2283, 0.7186], ["O", 0.8295, 0.0313, 0.6993], ["O", 0.6918, 0.8362, 0.9663], ["O", 0.7112, 0.0578, 0.8845], ["O", 0.8393, 0.3394, 0.9091], ["O", 0.1223, 0.1372, 0.9071], ["O", 0.71, 0.2882, 0.8523], ["O", 0.9678, 0.4991, 0.8015], ["Al", 0.8482, 0.3452, 0.9481], ["O", 0.9669, 0.1158, 0.8078], ["O", 0.2965, 0.7206, 0.8145], ["Al", 0.8419, 0.62, 0.6867], ["Al", 0.1545, 0.5581, 0.7975], ["Al", 0.1537, 0.2391, 0.8078], ["O", 0.4631, 0.2989, 0.8347], ["O", 0.3106, 0.3513, 0.6955], ["O", 0.7726, 0.5585, 0.7635], ["O", 0.2067, 0.4276, 0.8087], ["O", 0.3228, 0.175, 0.6522], ["O", 0.3106, 0.1639, 0.9605], ["Al", 0.2853, 0.8824, 0.811], ["Sm", 0.5232, 0.3558, 0.9292], ["Al", 0.6771, 0.9863, 0.6711], ["O", 0.4889, 0.4902, 0.651], ["O", 0.3321, 0.6379, 0.6492], ["O", 0.1639, 0.3357, 0.6508], ["Sm", 0.2574, 0.4288, 0.7418], ["Sm", 0.4901, 0.8744, 0.8596], ["Al", 0.985, 0.4476, 0.8805], ["O", 0.8269, 0.178, 0.9629], ["O", 0.6663, 0.8396, 0.6512], ["O", 0.5066, 0.5374, 0.7609], ["O", 0.9136, 0.8312, 0.8601], ["O", 0.8092, 0.1438, 0.6496], ["O", 0.8274, 0.6503, 0.6497], ["Sm", 0.2165, 0.0473, 0.7446], ["Sm", 0.8882, 0.6793, 0.8066], ["O", 0.4947, 0.8153, 0.7588], ["O", 0.9727, 0.9768, 0.7512], ["Sm", 0.5396, 0.7237, 0.7991], ["O", 0.9443, 0.8024, 0.6982], ["O", 0.6893, 0.3416, 0.9628], ["O", 0.3981, 0.9976, 0.8392], ["O", 0.0405, 0.0161, 0.65], ["Sm", 0.3061, 0.5325, 0.9337], ["Sm", 0.917, 0.3501, 0.6779], ["O", 0.7758, 0.8075, 0.7936], ["Al", 0.8534, 0.153, 0.7278], ["O", 0.6699, 0.5271, 0.7053], ["O", 0.1607, 0.5143, 0.8963], ["O", 0.0011, 0.4885, 0.9637], ["Sm", 0.9526, 0.0689, 0.8709], ["Sm", 0.6829, 0.6761, 0.8756], ["Al", 0.896, 0.9218, 0.7145], ["O", 0.8315, 0.68, 0.9633], ["O", 0.3918, 0.6249, 0.7054], ["O", 0.9302, 0.5383, 0.7041], ["Sm", 0.3184, 0.1158, 0.8664], ["Sm", 0.6536, 0.9661, 0.9318], ["O", 0.0254, 0.5264, 0.6481], ["O", 0.5027, 0.0057, 0.9631], ["O", 0.4511, 0.7984, 0.9101], ["O", 0.3961, 0.4346, 0.9012], ["Al", 0.8411, 0.833, 0.9479], ["O", 0.2554, 0.2424, 0.7765], ["O", 0.1451, 0.8321, 0.9648], ["O", 0.1648, 0.8382, 0.6505], ["O", 0.6515, 0.9585, 0.8223], ["O", 0.1911, 0.8891, 0.8891], ["O", 0.3295, 0.7004, 0.9652], ["O", 0.1575, 0.5547, 0.7584], ["O", 0.02, 0.311, 0.7238], ["Al", 0.5407, 0.7749, 0.7244], ["O", 0.2469, 0.9335, 0.7043], ["O", 0.3278, 0.9712, 0.7769], ["O", 0.7942, 0.8625, 0.9125], ["O", 0.7874, 0.0802, 0.7634], ["Al", 0.6868, 0.2099, 0.8871], ["O", 0.5093, 0.1502, 0.9022], ["Sm", 0.3249, 0.804, 0.6814], ["Al", 0.866, 0.9833, 0.7803], ["Al", 0.1459, 0.1518, 0.9452], ["O", 0.1783, 0.1999, 0.8455], ["O", 0.7083, 0.7783, 0.7273], ["Al", 0.1797, 0.1976, 0.671], ["O", 0.5528, 0.9222, 0.7035], ["O", 0.9941, 0.9985, 0.9638], ["O", 0.6754, 0.2567, 0.7821], ["O", 0.4899, 0.5026, 0.9622], ["O", 0.4861, 0.6592, 0.8509], ["O", 0.6837, 0.3307, 0.6525], ["O", 0.5095, 0.9857, 0.6514], ["Al", 0.6713, 0.6058, 0.74], ["Al", 0.6333, 0.3987, 0.8512], ["O", 0.6566, 0.4635, 0.8886], ["Sm", 0.3036, 0.8782, 0.931], ["Sm", 0.5145, 0.3066, 0.6876], ["O", 0.1146, 0.8354, 0.826], ["O", 0.107, 0.073, 0.7009]]}, "definitions": "The barrier for holes is the channel's valence edge less the insulator's, and that for electrons is the insulator's conduction edge less the channel's. By our own rule, the glass's valence edge passes over one filled level for every 20 anions, which in oxides usually puts it 0.2 to 0.7 eV under the highest, and with nitrogen can put it further. Its conduction edge passes over up to as many empty levels that are spread over fewer than ten atoms.", "run_times": ["r²SCAN and HSE06 on the channel's crystal in our DFT code (8 atoms): 8 s on 16 vCPUs (Intel Xeon).", "melt, quench and vibrations of the glass with PET-MAD, 6 runs (105 atoms): 2,243 to 2,611 s each on 4 vCPUs (AMD EPYC).", "r²SCAN relaxation of the glass in our DFT code, 6 runs (105 atoms): 200 to 678 s each on 16 vCPUs (AMD EPYC, Intel Xeon).", "levels of the glass in our DFT code, once with HSE06 and twice with dielectric-dependent PBE0, 6 runs (105 atoms): 163 to 250 s each on 16 vCPUs (AMD EPYC).", "melt and quench of the insulator on the channel with PET-MAD, 10 runs (280 atoms): 1,163 to 2,334 s each on 16 vCPUs (AMD EPYC).", "r²SCAN relaxation of the stack in our DFT code, 10 runs (376 atoms): 213 to 348 s each on 16 vCPUs (AMD EPYC)."]}